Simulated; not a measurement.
{"formula": "Ti5VC6", "space_group": "C2/m", "property": "Raman spectrum", "method": {"name": "harmonic modes at Γ, from force constants by perturbation theory in r²SCAN", "program": "The DFT code, with our own scripts for the modes and their symmetries", "known_error": "In our tests on 8 metals, half of 23 measured Raman lines were met within 2.1%, but three were 13 to 15% off."}, "notes": ["Only a few kinds of bond are examined in naming a mode's motion, so it may also stretch others.", "The lines' areas aren't calculated.", "The k-points can move a metal's low modes far: in our tests a denser mesh raised one by half in one metal, and made a large imaginary one real in another."], "caution": "Some of these results are doubtful; see the notes after them.", "structure": {"cell": {"a": 5.259, "b": 9.108, "c": 5.26, "beta": 109.47}, "sites": [["Ti", "2a", 0, 0, 0], ["Ti", "4g", 0, 0.333, 0], ["Ti", "4h", 0, 0.1665, 0.5], ["V", "2d", 0, 0.5, 0.5], ["C", "4i", 0.2537, 0, 0.7474], ["C", "8j", 0.2466, 0.3356, 0.7465]], "relaxed_in": "r²SCAN", "starting_structure": "a calculated one from the Alexandria database"}, "values": {"lines_allowed_by_symmetry": 15, "strongest_line_cm-1": null, "strongest_line_percent_of_area": null, "strongest_line_efficiency_1e-9_per_cm_per_sr": null, "total_efficiency_1e-9_per_cm_per_sr": null, "lines": [{"frequency_cm-1": 277, "symmetry": "Bg", "kinetic_energy_and_motion": "Ti 99%"}, {"frequency_cm-1": 309, "symmetry": "Bg", "kinetic_energy_and_motion": "Ti 100%"}, {"frequency_cm-1": 318, "symmetry": "Ag", "kinetic_energy_and_motion": "Ti 100%"}, {"frequency_cm-1": 340, "symmetry": "Bg", "kinetic_energy_and_motion": "Ti 99%"}, {"frequency_cm-1": 387, "symmetry": "Ag", "kinetic_energy_and_motion": "Ti 100%"}, {"frequency_cm-1": 392, "symmetry": "Bg", "kinetic_energy_and_motion": "Ti 99%"}, {"frequency_cm-1": 556, "symmetry": "Bg", "kinetic_energy_and_motion": "C 99%; stretches V–C and Ti–C"}, {"frequency_cm-1": 568, "symmetry": "Ag", "kinetic_energy_and_motion": "C 100%"}, {"frequency_cm-1": 601, "symmetry": "Bg", "kinetic_energy_and_motion": "C 100%; stretches Ti–C"}, {"frequency_cm-1": 603, "symmetry": "Ag", "kinetic_energy_and_motion": "C 100%; stretches Ti–C"}, {"frequency_cm-1": 605, "symmetry": "Bg", "kinetic_energy_and_motion": "C 100%; stretches Ti–C"}, {"frequency_cm-1": 617, "symmetry": "Bg", "kinetic_energy_and_motion": "C 99%; stretches Ti–C"}, {"frequency_cm-1": 675, "symmetry": "Ag", "kinetic_energy_and_motion": "C 100%"}, {"frequency_cm-1": 682, "symmetry": "Ag", "kinetic_energy_and_motion": "C 100%; stretches Ti–C"}, {"frequency_cm-1": 749, "symmetry": "Ag", "kinetic_energy_and_motion": "C 100%; stretches Ti–C"}], "optical_modes_by_where_symmetry_allows_them": {"Raman": "7Ag + 8Bg", "infrared": "7Au + 11Bu"}}, "ground_state": {"method": "r²SCAN", "program": "dft", "energy_above_hull_meV_per_atom": 6, "magnetic_order": "none"}, "notes_on_the_results": {"notes": ["In r²SCAN the crystal has no gap, so any laser would be in resonance.", "A separate calculation of its harmonic spectrum, by frozen waves, found no imaginary mode at its own wavevectors."]}, "run_times": {"this_property": ["r²SCAN DFPT Γ-point phonons with their ground state (12 atoms, 768 k-points): 54 min on 16 vCPUs (Intel Xeon)."]}}